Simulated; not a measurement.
{"formula": "Hf3Ti3CoTe2", "space_group": "P-62m", "property": "Bader charges", "method": {"name": "r²SCAN, with Bader's analysis of the density", "program": "our DFT code", "known_error": "In our tests on over 100 crystals, our DFT code's and VASP's mean charges of an element differed by 0.01 e in the median, and by about 0.3 e at most, in perchlorates, where our DFT code's match a calculation with all the electrons."}, "notes": ["A Bader charge is not an oxidation state: in a salt it's usually smaller, and in an alloy it also counts how the atoms share the space.", "Our own script averages the atoms' charges, and gives any maximum of the density on a bond between two like atoms of a non-metal or metalloid to those atoms.", "Electrons between the atoms, as in an electride, count as an atom's unless the density has a maximum there.", "The values leave out spin–orbit coupling."], "structure": {"cell": {"a": 7.529, "c": 3.483}, "sites": [["Hf", "3f", 0.2408, 0, 0], ["Ti", "3g", 0.5973, 0, 0.5], ["Co", "1b", 0, 0, 0.5], ["Te", "2c", "1/3", "2/3", 0]], "relaxed_in": "r²SCAN", "starting_structure": "a calculated one from the Open Quantum Materials Database"}, "values": {"mean_charges_e": {"Hf": 0.97, "Ti": 0.9, "Co": -2.24, "Te": -1.68}, "mean_basin_volumes_Å3": {"Hf": 17.0, "Ti": 13.7, "Co": 20.4, "Te": 29.1}}, "ground_state": {"method": "r²SCAN", "program": "our DFT code", "energy_above_hull_meV_per_atom": 55, "magnetic_order": "none"}, "run_times": {"this_property": ["Our DFT code, r²SCAN single point with Bader charges (9 atoms, 686 k-points): 85 s on 4 vCPUs (Intel Xeon)."]}}